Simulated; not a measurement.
{"formula": "HfFeGe", "space_group": "Pnma", "property": "orbital make-up of the electronic states", "method": {"name": "r²SCAN, with Löwdin's projections of the states", "program": "our DFT code", "known_error": "In our tests on 61 crystals, our DFT code and VASP agreed within 0.05 eV on a centre and 1 point on a share nine times in ten, but another choice of orbitals often changes a share by 10 to 60% of itself, and typically moves a centre by 0.1 eV, or by 0.3 for an early metal's d and 0.7 for a metal's p."}, "notes": ["Our DFT code projects the states on free atoms' orbitals, made orthogonal by Löwdin's method, and our own script averages over energy, so counts and shares are approximate.", "A shell's centre is the mean energy of the middle 80% of its filled states, over all its element's atoms, and its marks are the means around their 10% and 90% points. Its count includes its share of the bonds, so a formally empty shell has one too.", "Energies are from the Fermi level, and states are counted down to −12 eV, or −17 for Hf 5d, Ge 4s and Ge 4p. A shell may have gaps between its marks, so its centre is a mean and needn't be a level. Weight in a distant band can pull a mark far out, and the centre too.", "Densities of states are of both spins, and are converged to about 5%, except beside narrow peaks and in dips. Those at the Fermi level are averaged over about 0.1 eV, so beside a steep edge they take in its tail.", "The rest of the states lies in shells that aren't named, such as most elements' outer s, or in no orbital, as between the atoms. Most metals' empty p shells aren't projected on, so their neighbours' counts and shares take in part of that weight.", "These states are calculated without spin–orbit coupling, which would split Hf 5d.", "The remaining notes are on the crystal's structure and ground state.", "r²SCAN can give a metal moments that are too large, or that the real one lacks, and can choose the wrong order."], "structure": {"cell": {"a": 6.61, "b": 3.69, "c": 7.728}, "sites": [["Hf", "4c", -0.042, 0.25, 0.176], ["Fe", "4c", 0.3731, 0.25, 0.9428], ["Ge", "4c", 0.2454, 0.25, 0.6305]], "relaxed_in": "r²SCAN", "starting_structure": "a calculated one from the Alexandria database"}, "values": {"filled_shells": {"Hf 5d": {"electrons_per_atom": 3.2, "centre_eV": -2.74, "lower_mark_eV": -7.4, "upper_mark_eV": -0.8}, "Fe 3d": {"electrons_per_atom": 6.8, "centre_eV": -2.68, "lower_mark_eV": -4.5, "upper_mark_eV": -0.9}, "Ge 4s": {"electrons_per_atom": 1.3, "centre_eV": -9.82, "lower_mark_eV": -11.0, "upper_mark_eV": -6.4}, "Ge 4p": {"electrons_per_atom": 3.2, "centre_eV": -3.76, "lower_mark_eV": -5.9, "upper_mark_eV": -1.5}}, "states_at_the_fermi_level_per_eV_per_atom": 0.27, "mean_states_per_eV_per_atom_in_ranges_from_the_fermi_level": {"−1.5 to 0 eV": 0.62, "−0.3 to 0 eV": 0.25, "0 to 0.3 eV": 0.41, "0 to 1.5 eV": 0.68}, "shares_at_the_fermi_level_percent": {"Fe 3d": 44, "Hf 5d": 42, "Ge 4p": 8, "the rest": 5}, "states_at_the_fermi_level_per_eV_per_atom_of_its_element": {"Hf 5d": 0.34, "Fe 3d": 0.36, "Ge 4s": 0.004, "Ge 4p": 0.068}}, "ground_state": {"method": "r²SCAN", "program": "our DFT code", "energy_above_hull_meV_per_atom": 0, "magnetic_order": "ferromagnetic"}, "notes_on_the_results": {"notes": ["Within 1.5 eV of the Fermi level the density of states, per eV and atom and averaged over about 0.1 eV, is highest (1.04) at the lower end of that range. Within 1.5 eV of the Fermi level it is lowest (0.24) at −0.10 eV."]}, "run_times": {"this_property": ["Our DFT code, r²SCAN single point with density of states (12 atoms, 300 k-points, 1,620-point k-mesh for the density of states, spin-polarised): 87 s on 16 vCPUs (AMD EPYC)."]}}